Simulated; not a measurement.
{"material": "A free film of rutile (P4₂/mnm) GeO2 with (110) faces, 4 layers of cations thick, at its crystal's own lattice, bare", "series": ["A free film of a compound in the phase rutile (P4₂/mnm) with (110) faces, 4 layers of cations thick, at its crystal's own lattice, bare. What changes is the compound.", "A free film of rutile (P4₂/mnm) GeO2 with (110) faces, at its crystal's own lattice, bare. What changes is the thickness.", "A free film of rutile (P4₂/mnm) GeO2 with (110) faces, 4 layers of cations thick, bare. What changes is the strain.", "A free film of GeO2, about 1.5 nm thick, at its crystal's own lattice, bare. What changes is the phase and its face."], "method": "Plane-wave PAW DFT in VASP 6.6.1, with static nuclei and a 600 eV cutoff, on a neutral periodic film of Ge8O16 with 14 Å of vacuum and a dipole correction. It was cut from the crystal's r²SCAN+rVV10 structure (indexed on a cell of 4.404, 4.404 and 2.875 Å at 90.0°, 90.0° and 90.0°), with a face of 2.875 × 6.228 Å at 90.0°. Energies are on a 3×3 k-mesh that is shifted off Γ. Levels are on a 6×4 one with Γ, which can miss a band's edge, and so are HSE06's energies, as differences from r²SCAN+rVV10's. One-shot HSE06 is HSE06's energy and levels on r²SCAN+rVV10's orbitals, without self-consistency. There is no vibrational energy, substrate or electrode. The learned potential PET-MAD, with an electrostatic term of ours, relaxed 144 arrangements of a face on 1 cut between the layers of cations, with the inside held, and then 10 whole films. With its steps, r²SCAN+rVV10 relaxed 1 structure. No larger cell was searched, and no other phase unless the film fell into it. Every atom was free, with no symmetry. The other functionals' values are single points on that structure and on its crystal's. By our own marks, a film keeps its phase if at most a twentieth of its middle layers' bonds break, as few are new, and as vectors they lie within 0.35 Å of the crystal's on average. A bond that moves by over 1.2 Å counts as broken.", "known_errors": ["r²SCAN+rVV10's bare surface energies, as means over Wulff shapes, against 17 measured on oxides, nearly all by calorimetry on powders: 28% off on average (our mark is 25%), and 7 are too large in size; the changes between them are 79% off (mark 50%), and 37 of 49 go the right way. This missed our marks. The measurements disagree too: monoclinic ZrO2 has 3.45 J/m² by its heat of solution (Radha et al., 2009), and 1.93 by that of adsorbing water (Drazin and Castro, 2015).", "r²SCAN+rVV10's shifts of the outer atoms, against 18 from diffraction on TiO2, Al2O3, MgO and ZnO: 64% off on average (our mark is 40%), and 12 are too large in size; 16 of 18 have the right sign. This missed our marks.", "The crystals' ionisation energies in HSE06, one-shot or self-consistent, against 9 from photoemission on oxides and GaN: 7% off on average (our mark is 10%), and 3 are too large in size; the changes between them are 71% off (mark 50%), and 24 of 27 go the right way. This missed our marks.", "A search with twice the effort, from another seed, found a lower form, by over 0.02 J/m², in 0 of 40 bare films that keep their phase. The largest gain was 0.00 J/m², or 0% of their mean surface energy.", "The records give the forms so found, but a film with no such start may have missed as much.", "In PBEsol, Quantum ESPRESSO's energies for each area differ from VASP's by 1.1% on average, in 82 of our bare films.", "On average over the 15 of our bare GeO2 films that had both, one-shot HSE06 differs from self-consistent HSE06 by 0.5% in the energy for each area, +0.01 eV (+0.1%) in the ionisation energy and -0.02 eV (-0.6%) in the gap."], "thickness_at_the_crystal's_density_nm": 1.25, "r²SCAN+rVV10_phase": "Of the 30 bonds that its middle has as cut, it has broken 0, and it has made 0 new. As vectors they lie 0.09 Å from the crystal's. The coordination there is 5.9. So it keeps its phase.", "energies": {"about": "The film's energy over that of its crystal, for the area of its two faces, so it's their mean.", "surface_energy_J_per_m2": {"r²SCAN+rVV10": 1.423, "r²SCAN": 1.157, "PBEsol": 0.999, "LDA": 1.276, "one-shot HSE06": 1.027, "spread_as_percent_of_the_main_value": 30}, "the_compound's_usual_phase": "rutile (P4₂/mnm)", "the_film's_energy_over_that_phase's_crystal_meV_per_cation": {"r²SCAN+rVV10": 397.5, "r²SCAN": 323.3, "PBEsol": 279.1, "LDA": 356.6, "one-shot HSE06": 286.9}}, "r²SCAN+rVV10_stress": {"about": "The film's stress beyond its crystal's, as the mean of its two faces. It's positive where a face would shrink, and x is along the cell's first axis.", "surface_stress_N_per_m": {"xx": 4.78, "yy": -1.22, "xy": 0.0}}, "levels_eV": {"the_top's_vacuum_over_the_bottom's": {"r²SCAN+rVV10": 0.0, "r²SCAN": 0.0, "PBEsol": 0.0, "LDA": 0.0}, "about_the_edges": "Against the vacuum beside each face. The film's own edges are its last filled and first empty levels, wherever in the film they lie. The crystal's edges are those of the bulk, placed by the mean potential at the middle layers' cations, so they leave out surface states and confinement.", "the_film's_own_edges": {"r²SCAN+rVV10": {"top": {"ionisation_energy": 8.28, "electron_affinity": 6.08}, "bottom": {"ionisation_energy": 8.28, "electron_affinity": 6.08}, "gap": 2.2}, "one-shot HSE06": {"top": {"ionisation_energy": 9.16, "electron_affinity": 5.78}, "bottom": {"ionisation_energy": 9.16, "electron_affinity": 5.78}, "gap": 3.38}}, "the_crystal's_edges": {"r²SCAN+rVV10": {"top": {"ionisation_energy": 8.54, "electron_affinity": 6.08}, "bottom": {"ionisation_energy": 8.54, "electron_affinity": 6.08}, "gap": 2.46}, "one-shot HSE06": {"top": {"ionisation_energy": 9.43, "electron_affinity": 5.76}, "bottom": {"ionisation_energy": 9.43, "electron_affinity": 5.76}, "gap": 3.68}}}, "r²SCAN+rVV10_structure": {"about": "Coordinations are Hoppe's effective ones, with their weighted bond lengths. An anion's charge is Bader's, with its hydrogens'. A face's anions are those down to 1.2 Å under its outer layer of cations.", "space_group_within_0.05_A": "Pmma", "its_cut_leaves_two_like_faces": true, "the_crystal": {"coordination": 6.0, "bond_A": 1.887, "bader_charge_e": 2.6, "anions": ["4 O on 3 cations at 1.89 Å, -1.30 e"]}, "layers_of_cations_from_the_top": {"coordination": [5.3, 5.9, 5.9, 5.3], "bond_A": [1.872, 1.888, 1.888, 1.872], "bader_charge_e": [2.52, 2.59, 2.59, 2.52]}, "spacings_between_them_A": [3.139, 3.136, 3.139], "their_changes_from_the_crystal's_percent": [0.8, 0.7, 0.8], "each_face's_anions_and_any_foreign_ones_inside": {"top": ["1 O on 2 cations at 1.79 Å, -1.21 e", "3 O on 3 cations at 1.91 Å, -1.27 e"], "bottom": ["1 O on 2 cations at 1.79 Å, -1.21 e", "3 O on 3 cations at 1.91 Å, -1.27 e"]}, "cell_A": [[2.875, 0.0, 0.0], [0.0, 6.228, 0.0], [0.0, 0.0, 26.0]], "fractional_positions": {"O": "0.9998 0.0013 0.7298; 0.4997 0.6869 0.6849; 0.4997 0.3153 0.6848; 0.9997 0.0009 0.6358; 0.9997 0.5015 0.6042; 0.4997 0.1972 0.5607; 0.4997 0.8052 0.5605; 0.9997 0.5010 0.5109; 0.9996 0.0017 0.4891; 0.4996 0.6974 0.4395; 0.4996 0.3054 0.4393; 0.9996 0.0014 0.3958; 0.9996 0.5020 0.3642; 0.4995 0.1877 0.3152; 0.4995 0.8161 0.3151; 0.9995 0.5020 0.2702", "Ge": "0.4998 0.0011 0.6886; 0.9997 0.5012 0.6734; 0.9997 0.0011 0.5648; 0.4997 0.5011 0.5558; 0.4996 0.0013 0.4442; 0.9996 0.5014 0.4352; 0.9995 0.0018 0.3266; 0.4995 0.5018 0.3114"}}, "run_times": ["a crystal's r²SCAN+rVV10 relaxation in VASP, with steps from PET-MAD (6 atoms): 347 s on 16 vCPUs (AMD EPYC).", "a search of the faces with the learned potential PET-MAD, 2 runs (24 atoms): 70 to 93 s each on 16 vCPUs (Intel Xeon).", "a film's r²SCAN+rVV10 relaxation in VASP, with steps from PET-MAD (24 atoms): 463 s on 16 vCPUs (AMD EPYC).", "a film's single points in VASP, in r²SCAN+rVV10, r²SCAN, PBEsol and the LDA, with Bader's charges by critic2 (24 atoms): 715 s on 16 vCPUs (Intel Xeon).", "a film's one-shot HSE06 single point in VASP, after one in r²SCAN+rVV10 (24 atoms): 902 s on 16 vCPUs (AMD EPYC).", "a crystal's single points in VASP, in r²SCAN+rVV10, r²SCAN, PBEsol and the LDA, with Bader's charges by critic2 (6 atoms): 170 s on 8 vCPUs (Intel Xeon).", "a crystal's one-shot HSE06 single point in VASP, after one in r²SCAN+rVV10, 2 runs (6 atoms): 287 to 464 s each on 16 vCPUs (AMD EPYC, Intel Xeon).", "a crystal's single points in VASP, in r²SCAN+rVV10, r²SCAN, PBEsol and the LDA, with Bader's charges by critic2 (6 atoms): 267 s on 16 vCPUs (AMD EPYC)."]}